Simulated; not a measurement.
{"formula": "TaNb(PO4)3", "space_group": "R3c", "property": "band gap", "method": {"name": "HSE06, without phonons or spin–orbit coupling", "program": "dft", "known_error": "In our one test on a magnet of a 4d or 5d metal HSE06's gap was about 2 eV wider than the measured one, and in 44 magnetic insulators of 3d metals it missed by 0.7 eV on average."}, "notes": ["The least direct gap is taken within one spin.", "HSE06's band edges were sought on its k-mesh, at points where the ground state's bands lie at or near their edges, and where its own levels pointed to a narrower gap. So a place that symmetry doesn't fix is usually taken from those bands, and is only rough.", "Spin–orbit coupling, which is left out, may change this gap.", "An atomic sphere holds only a third to three quarters of a 4d or 5d ion's spin.", "Coordinates of k are in the reciprocal axes of the conventional cell.", "The remaining notes are on the crystal's structure and ground state.", "r²SCAN can choose the wrong magnetic order, or give one to a crystal that really has none."], "caution": "Some of these results are doubtful; see the notes after them.", "structure": {"cell": {"a": 8.797, "c": 21.93}, "sites": [["Ta", "6a", 0, 0, -0.001], ["Nb", "6a", 0, 0, 0.2165], ["P", "18b", 0.0052, 0.287, 0.108], ["O", "18b", 0.021, 0.2028, 0.7663], ["O", "18b", 0.0328, 0.1969, 0.0521], ["O", "18b", 0.1521, 0.4666, 0.832], ["O", "18b", 0.1725, 0.4686, 0.1149]], "relaxed_in": "r²SCAN", "starting_structure": "a guess, made by putting other elements into another crystal's structure, and relaxing or resizing it with learned potentials"}, "values": {"band_gap_eV": 1.58, "gap_type": "indirect, but nearly direct", "valence_top_at": "Γ", "conduction_bottom_at": "near k = (0.22, 0, 0.22)", "least_direct_gap_eV": 1.61, "least_direct_gap_at": "near k = (0.17, 0, 0.17)", "band_gap_with_spin_orbit_eV": null, "sizes_of_the_largest_moments_within_atomic_spheres_μB": {"Nb": 0.49}}, "ground_state": {"method": "r²SCAN", "program": "dft", "energy_above_hull_meV_per_atom": 0, "band_gap_eV": 0.34, "band_gap_with_spin_orbit_eV": 0.31, "magnetic_order": "ferromagnetic", "kind_of_order_is_decided_in_this_method": false}, "notes_on_the_results": {"notes": ["At their nearest, the two edges' k-points lie 0.19 Å⁻¹ apart.", "Both edges belong to the majority spin.", "HSE06 can hold up moments and open a false gap in a compound of a 4d or 5d metal that is really a metal, as many ruthenates and molybdates are.", "HSE06 with spin–orbit coupling isn't set up here for magnets. The change that the coupling makes in r²SCAN would leave a gap of 1.55 eV, but what it does to this partly filled shell there needn't hold in HSE06.", "The remaining notes are on the crystal's structure and ground state.", "The magnetic order is undecided, since the lowest states are too close to rank with confidence.", "The gap depends on the order: in r²SCAN and on the same k-points, another state, with opposed spins and no net moment, has a gap that is 0.10 eV wider."]}, "run_times": {"this_property": ["HSE06 single point with band energies (34 atoms, 16 k-points, bands at 4 k-points, spin-polarised): 1.9 min on 16 vCPUs (AMD EPYC)."]}}